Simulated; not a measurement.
{"series": "Guests on Zr's site in ZrO2 (Pca2_1)", "what_changes": "the guest", "about": "These values are gathered from the members' own records, and the series may have further members that aren't given here. A pair of members is compared in the methods that have both. The methods disagree on it if two put it in opposite orders, each by more than any stated margin, and it's otherwise too close to tell if one is within that margin. Signs are counted likewise. A percentage is null where the mean size is within the margin. Agreement between methods doesn't show that they're right.", "quantities": [{"quantity": "the donor level, at which it stops being positive, in eV below the conduction-band bottom", "methods_and_checks": ["Each member is one guest atom in a supercell at one k-point, corrected for the cell's size, and usually by a larger cell in r²SCAN, which in narrow gaps has four. With VASP its structures were searched for in PBEsol and relaxed in r²SCAN, with rVV10 where that is named. The hybrids HSE06 and DD-RSH-CAM, in our DFT code, start mainly from those and from each other's, and r²SCAN's levels are set against HSE06's band edges, so the three aren't independent. Spin–orbit coupling is left out. Where an element has several sites, members may be on different ones. A value that isn't settled is left out, and the members' own records have further doubts. On 104 measured levels r²SCAN was 14% of the gap off on average, which passed our mark. It missed on 3d metals on a site and in Ge. On 105 measured levels HSE06 was 13% of the gap off on average, which passed our mark. It missed on 3d metals on a site, on interstitials and in Ge. On 98 measured levels DD-RSH-CAM was 16% of the gap off on average, which passed our mark. It missed on 3d metals on a site, on interstitials, in Ge, on single acceptors, on interstitial hydrogen and on 3d metals. The tests of the method as it's run here weren't blind: the calculation, and our rules for which values count, were refined after results on those cases had been seen, though nothing was fitted to them. In earlier blind tests against measurement, all three passed our mark on hydrogen and missed it on single donors, and r²SCAN passed it on 3d metals and missed it on single acceptors. A level in the gap is never negative, so the tally of signs says nothing here."], "members": [{"member": "Li", "note": "It is (+1/−1) in HSE06 and DD-RSH-CAM.", "r²SCAN": 4.43, "HSE06": 4.25, "DD-RSH-CAM": 4.51}, {"member": "Be", "r²SCAN": 4.4, "HSE06": 4.32, "DD-RSH-CAM": 4.48}, {"member": "B", "note": "It is (+1/−1) in each method.", "r²SCAN": 4.33, "HSE06": 4.24, "DD-RSH-CAM": 4.58}, {"member": "C", "note": "It is (+2/0) in HSE06 and DD-RSH-CAM. It rests on a trapped carrier's orbital in r²SCAN.", "r²SCAN": 4.56, "HSE06": 4.53, "DD-RSH-CAM": 4.79}, {"member": "Na", "note": "It is (+1/−1) in each method.", "r²SCAN": 4.41, "HSE06": 4.24, "DD-RSH-CAM": 4.5}, {"member": "Mg", "note": "None is counted, though there may be one, in r²SCAN. It isn't settled in HSE06 and DD-RSH-CAM."}, {"member": "Al", "note": "It is (+1/−1) in each method.", "r²SCAN": 4.28, "HSE06": 4.15, "DD-RSH-CAM": 4.38}, {"member": "Si", "note": "None is counted, though there may be one, in r²SCAN. It isn't settled in HSE06 and DD-RSH-CAM."}, {"member": "P", "note": "It is (+1/−1) in each method.", "r²SCAN": 2.14, "HSE06": 2.04, "DD-RSH-CAM": 2.22}, {"member": "K", "note": "It is (+1/−1) in HSE06 and DD-RSH-CAM. It was also given starting structures that our other runs suggested, which other members may have lacked.", "r²SCAN": 4.63, "HSE06": 4.34, "DD-RSH-CAM": 4.63}, {"member": "Ca", "note": "None is counted, though there may be one, in each method."}, {"member": "Sc", "note": "It is (+1/−1) in each method.", "r²SCAN": 4.56, "HSE06": 4.43, "DD-RSH-CAM": 4.71}, {"member": "Ti", "note": "It is (+2/0) in r²SCAN. It isn't settled in HSE06 and DD-RSH-CAM.", "r²SCAN": 4.62}, {"member": "V", "r²SCAN": 3.26, "HSE06": 3.67, "DD-RSH-CAM": 4.5}, {"member": "Cr", "r²SCAN": 3.98, "HSE06": 4.39, "DD-RSH-CAM": 4.87}, {"member": "Mn", "note": "It isn't settled in HSE06 and DD-RSH-CAM.", "r²SCAN": 4.61}, {"member": "Fe", "note": "It isn't settled in HSE06 and DD-RSH-CAM. At a charge of +5 the larger supercell gave no usable energy for its lowest state.", "r²SCAN": 4.25}, {"member": "Co", "note": "It is (+1/−1) in HSE06 and DD-RSH-CAM. It was also given starting structures that our other runs suggested, which other members may have lacked.", "r²SCAN": 4.31, "HSE06": 4.26, "DD-RSH-CAM": 4.57}, {"member": "Ni", "note": "It is (+2/−1) in HSE06. It isn't settled in DD-RSH-CAM.", "r²SCAN": 4.43, "HSE06": 4.38}, {"member": "Cu", "note": "It is (+1/−1) in r²SCAN and HSE06. It is (+1/−2) in DD-RSH-CAM.", "r²SCAN": 4.35, "HSE06": 4.22, "DD-RSH-CAM": 4.65}, {"member": "Zn", "note": "It is (+2/0) in each method.", "r²SCAN": 4.55, "HSE06": 4.41, "DD-RSH-CAM": 4.68}, {"member": "Ga", "note": "It is (+1/−1) in each method.", "r²SCAN": 4.41, "HSE06": 4.26, "DD-RSH-CAM": 4.53}, {"member": "Ge", "note": "It is (+2/0) in HSE06 and DD-RSH-CAM. It rests on a trapped carrier's orbital in r²SCAN. It was also given starting structures that our other runs suggested, which other members may have lacked.", "r²SCAN": 4.6, "HSE06": 4.52, "DD-RSH-CAM": 4.83}, {"member": "As", "note": "It is (+1/−1) in each method. It was also given starting structures that our other runs suggested, which other members may have lacked.", "r²SCAN": 3.02, "HSE06": 2.99, "DD-RSH-CAM": 3.24}, {"member": "Sr", "note": "None is counted, though there may be one, in r²SCAN. It isn't settled in HSE06 and DD-RSH-CAM."}, {"member": "Y", "note": "It is (+1/−1) in HSE06 and DD-RSH-CAM. It rests on a trapped carrier's orbital in r²SCAN.", "r²SCAN": 4.83, "HSE06": 4.68, "DD-RSH-CAM": 4.95}, {"member": "Nb", "r²SCAN": 1.5, "HSE06": 1.65, "DD-RSH-CAM": 2.08}, {"member": "Mo", "r²SCAN": 2.77, "HSE06": 2.94, "DD-RSH-CAM": 3.5}, {"member": "Ru", "note": "It has no larger supercell.", "r²SCAN": 3.29, "HSE06": 3.55, "DD-RSH-CAM": 3.96}, {"member": "Rh", "r²SCAN": 4.09, "HSE06": 4.35, "DD-RSH-CAM": 4.78}, {"member": "Pd", "r²SCAN": 4.58, "HSE06": 4.65, "DD-RSH-CAM": 4.75}, {"member": "Ag", "r²SCAN": 4.72, "HSE06": 4.91, "DD-RSH-CAM": 5.14}, {"member": "Cd", "note": "None is counted, though there may be one, in r²SCAN. It isn't settled in HSE06 and DD-RSH-CAM."}, {"member": "In", "note": "It is (+1/−1) in HSE06 and DD-RSH-CAM. It rests on a trapped carrier's orbital in r²SCAN.", "r²SCAN": 4.8, "HSE06": 4.59, "DD-RSH-CAM": 4.87}, {"member": "Sn", "note": "None is counted, though there may be one, in each method."}, {"member": "Sb", "note": "It is (+1/−1) in each method.", "r²SCAN": 2.29, "HSE06": 2.3, "DD-RSH-CAM": 2.54}, {"member": "La", "note": "It is (+1/−1) in HSE06 and DD-RSH-CAM. It rests on a trapped carrier's orbital in r²SCAN.", "r²SCAN": 4.64, "HSE06": 4.55, "DD-RSH-CAM": 4.84}, {"member": "Ce", "note": "None is counted, though there may be one, in each method."}, {"member": "Gd", "note": "It is (+1/−1) in HSE06 and DD-RSH-CAM. It rests on a trapped carrier's orbital in r²SCAN. It rests on an O–O bond that is hardly bound to the guest, if at all, in DD-RSH-CAM. Its 4f electrons are held in the core.", "r²SCAN": 4.89, "HSE06": 4.72, "DD-RSH-CAM": 5.01}, {"member": "Er", "note": "It is (+1/−1) in HSE06 and DD-RSH-CAM. It rests on a trapped carrier's orbital in r²SCAN. Its 4f electrons are held in the core.", "r²SCAN": 4.78, "HSE06": 4.67, "DD-RSH-CAM": 4.96}, {"member": "Hf", "note": "None is counted, though there may be one, in each method."}, {"member": "Ta", "r²SCAN": 0.86, "HSE06": 0.83, "DD-RSH-CAM": 1.19}, {"member": "W", "r²SCAN": 2.09, "HSE06": 2.06, "DD-RSH-CAM": 2.56}, {"member": "Re", "r²SCAN": 2.39, "HSE06": 2.57, "DD-RSH-CAM": 3.23}, {"member": "Ir", "note": "It was also given starting structures that our other runs suggested, which other members may have lacked.", "r²SCAN": 3.58, "HSE06": 3.69, "DD-RSH-CAM": 4.13}, {"member": "Pt", "note": "It was also given starting structures that our other runs suggested, which other members may have lacked.", "r²SCAN": 4.27, "HSE06": 4.42, "DD-RSH-CAM": 4.66}, {"member": "Au", "note": "It was also given starting structures that our other runs suggested, which other members may have lacked.", "r²SCAN": 4.09, "HSE06": 4.12, "DD-RSH-CAM": 4.66}, {"member": "Pb", "note": "None is counted, though there may be one, in r²SCAN. It isn't settled in HSE06 and DD-RSH-CAM."}, {"member": "Bi", "note": "It is (+1/−1) in each method.", "r²SCAN": 3.54, "HSE06": 3.58, "DD-RSH-CAM": 3.89}], "agreement": {"margin": 0.05, "all methods": {"on_each_member's_sign": {"agree": 37, "disagree": 0}, "on_each_pair's_order": {"agree": 524, "disagree": 67, "too_close_to_tell": 75}}, "HSE06 against r²SCAN": {"on_each_member's_sign": {"agree": 37, "disagree": 0}, "on_each_pair's_order": {"agree": 559, "disagree": 33, "too_close_to_tell": 74}, "mean_difference": -0.00486, "mean_absolute_difference_as_percent_of_the_mean_size": 3.5, "mean_absolute_difference_in_changes_between_members_as_percent_of_their_mean_size": 17.3}, "DD-RSH-CAM against r²SCAN": {"on_each_member's_sign": {"agree": 36, "disagree": 0}, "on_each_pair's_order": {"agree": 504, "disagree": 60, "too_close_to_tell": 66}, "mean_difference": 0.338, "mean_absolute_difference_as_percent_of_the_mean_size": 8.8, "mean_absolute_difference_in_changes_between_members_as_percent_of_their_mean_size": 27.4}}}, {"quantity": "the acceptor level, at which it turns negative, in eV above the valence-band top", "methods_and_checks": ["Each member is one guest atom in a supercell at one k-point, corrected for the cell's size, and usually by a larger cell in r²SCAN, which in narrow gaps has four. With VASP its structures were searched for in PBEsol and relaxed in r²SCAN, with rVV10 where that is named. The hybrids HSE06 and DD-RSH-CAM, in our DFT code, start mainly from those and from each other's, and r²SCAN's levels are set against HSE06's band edges, so the three aren't independent. Spin–orbit coupling is left out. Where an element has several sites, members may be on different ones. A value that isn't settled is left out, and the members' own records have further doubts. On 104 measured levels r²SCAN was 14% of the gap off on average, which passed our mark. It missed on 3d metals on a site and in Ge. On 105 measured levels HSE06 was 13% of the gap off on average, which passed our mark. It missed on 3d metals on a site, on interstitials and in Ge. On 98 measured levels DD-RSH-CAM was 16% of the gap off on average, which passed our mark. It missed on 3d metals on a site, on interstitials, in Ge, on single acceptors, on interstitial hydrogen and on 3d metals. The tests of the method as it's run here weren't blind: the calculation, and our rules for which values count, were refined after results on those cases had been seen, though nothing was fitted to them. In earlier blind tests against measurement, all three passed our mark on hydrogen and missed it on single donors, and r²SCAN passed it on 3d metals and missed it on single acceptors. A level in the gap is never negative, so the tally of signs says nothing here."], "members": [{"member": "Li", "note": "It is (+1/−1) in HSE06 and DD-RSH-CAM.", "r²SCAN": 1.12, "HSE06": 1.28, "DD-RSH-CAM": 1.97}, {"member": "Be", "note": "It is (0/−2) in each method.", "r²SCAN": 1.5, "HSE06": 1.6, "DD-RSH-CAM": 2.2}, {"member": "B", "note": "It is (+1/−1) in each method.", "r²SCAN": 1.16, "HSE06": 1.28, "DD-RSH-CAM": 1.9}, {"member": "C", "note": "It is (0/−2) in each method.", "r²SCAN": 4.07, "HSE06": 4.28, "DD-RSH-CAM": 5.01}, {"member": "Na", "note": "It is (+1/−1) in each method.", "r²SCAN": 1.09, "HSE06": 1.28, "DD-RSH-CAM": 1.98}, {"member": "Mg", "note": "It is (0/−2) in each method.", "r²SCAN": 1.29, "HSE06": 1.41, "DD-RSH-CAM": 2.1}, {"member": "Al", "note": "It is (+1/−1) in each method.", "r²SCAN": 1.22, "HSE06": 1.38, "DD-RSH-CAM": 2.09}, {"member": "Si", "note": "It is (0/−2) in HSE06 and DD-RSH-CAM.", "r²SCAN": 4.79, "HSE06": 4.89, "DD-RSH-CAM": 5.52}, {"member": "P", "note": "It is (+1/−1) in each method.", "r²SCAN": 3.36, "HSE06": 3.49, "DD-RSH-CAM": 4.26}, {"member": "K", "note": "It is (+1/−1) in HSE06 and DD-RSH-CAM. It was also given starting structures that our other runs suggested, which other members may have lacked.", "r²SCAN": 1.12, "HSE06": 1.18, "DD-RSH-CAM": 1.85}, {"member": "Ca", "note": "It is (0/−2) in HSE06 and DD-RSH-CAM. It rests on a trapped carrier's orbital in r²SCAN.", "r²SCAN": 0.98, "HSE06": 1.14, "DD-RSH-CAM": 1.82}, {"member": "Sc", "note": "It is (+1/−1) in each method.", "r²SCAN": 0.94, "HSE06": 1.1, "DD-RSH-CAM": 1.77}, {"member": "Ti", "note": "It isn't settled in HSE06 and DD-RSH-CAM.", "r²SCAN": 4.02}, {"member": "V", "r²SCAN": 2.79, "HSE06": 2.57, "DD-RSH-CAM": 2.71}, {"member": "Cr", "r²SCAN": 2.08, "HSE06": 1.67, "DD-RSH-CAM": 1.63}, {"member": "Mn", "note": "It isn't settled in HSE06 and DD-RSH-CAM.", "r²SCAN": 2.29}, {"member": "Fe", "note": "It isn't settled in DD-RSH-CAM. At a charge of +5 the larger supercell gave no usable energy for its lowest state.", "r²SCAN": 1.39, "HSE06": 0.87}, {"member": "Co", "note": "It is (+1/−1) in HSE06 and DD-RSH-CAM. It was also given starting structures that our other runs suggested, which other members may have lacked.", "r²SCAN": 1.48, "HSE06": 1.27, "DD-RSH-CAM": 1.91}, {"member": "Ni", "note": "It is (+2/−1) in HSE06. It isn't settled in DD-RSH-CAM.", "r²SCAN": 1.44, "HSE06": 1.15}, {"member": "Cu", "note": "It is (+1/−1) in r²SCAN and HSE06. It is (+1/−2) in DD-RSH-CAM.", "r²SCAN": 1.15, "HSE06": 1.31, "DD-RSH-CAM": 1.83}, {"member": "Zn", "note": "It is (0/−2) in each method.", "r²SCAN": 1.29, "HSE06": 1.42, "DD-RSH-CAM": 2.1}, {"member": "Ga", "note": "It is (+1/−1) in each method.", "r²SCAN": 1.09, "HSE06": 1.27, "DD-RSH-CAM": 1.95}, {"member": "Ge", "note": "It is (0/−2) in each method. It was also given starting structures that our other runs suggested, which other members may have lacked.", "r²SCAN": 3.81, "HSE06": 3.84, "DD-RSH-CAM": 4.55}, {"member": "As", "note": "It is (+1/−1) in each method. It was also given starting structures that our other runs suggested, which other members may have lacked.", "r²SCAN": 2.48, "HSE06": 2.54, "DD-RSH-CAM": 3.24}, {"member": "Sr", "note": "It is (0/−2) in HSE06 and DD-RSH-CAM. It isn't settled in r²SCAN.", "HSE06": 1.15, "DD-RSH-CAM": 1.81}, {"member": "Y", "note": "It is (+1/−1) in HSE06 and DD-RSH-CAM. It rests on a trapped carrier's orbital in r²SCAN.", "r²SCAN": 0.73, "HSE06": 0.85, "DD-RSH-CAM": 1.53}, {"member": "Nb", "r²SCAN": 4.37, "HSE06": 4.38, "DD-RSH-CAM": 4.89}, {"member": "Mo", "r²SCAN": 3.95, "HSE06": 3.82, "DD-RSH-CAM": 4.22}, {"member": "Ru", "note": "It has no larger supercell.", "r²SCAN": 2.86, "HSE06": 2.72, "DD-RSH-CAM": 3.21}, {"member": "Rh", "r²SCAN": 2.1, "HSE06": 1.91, "DD-RSH-CAM": 2.33}, {"member": "Pd", "r²SCAN": 2.14, "HSE06": 2.0, "DD-RSH-CAM": 2.39}, {"member": "Ag", "r²SCAN": 1.3, "HSE06": 1.09, "DD-RSH-CAM": 1.76}, {"member": "Cd", "note": "It is (0/−2) in HSE06 and DD-RSH-CAM.", "r²SCAN": 1.03, "HSE06": 1.21, "DD-RSH-CAM": 1.88}, {"member": "In", "note": "It is (+1/−1) in HSE06 and DD-RSH-CAM. It rests on a trapped carrier's orbital in r²SCAN.", "r²SCAN": 0.8, "HSE06": 0.93, "DD-RSH-CAM": 1.61}, {"member": "Sn", "note": "It is (0/−2) in each method.", "r²SCAN": 4.35, "HSE06": 4.33, "DD-RSH-CAM": 4.99}, {"member": "Sb", "note": "It is (+1/−1) in each method.", "r²SCAN": 3.21, "HSE06": 3.23, "DD-RSH-CAM": 3.94}, {"member": "Ba", "note": "It is (0/−2) in each method.", "r²SCAN": 1.49, "HSE06": 1.59, "DD-RSH-CAM": 2.26}, {"member": "La", "note": "It is (+1/−1) in HSE06 and DD-RSH-CAM. It rests on a trapped carrier's orbital in r²SCAN.", "r²SCAN": 0.88, "HSE06": 0.98, "DD-RSH-CAM": 1.64}, {"member": "Ce", "r²SCAN": 3.69, "HSE06": 3.4, "DD-RSH-CAM": 4.11}, {"member": "Gd", "note": "It is (+1/−1) in HSE06 and DD-RSH-CAM. It rests on a trapped carrier's orbital in r²SCAN. It rests on an O–O bond that is hardly bound to the guest, if at all, in DD-RSH-CAM. Its 4f electrons are held in the core.", "r²SCAN": 0.73, "HSE06": 0.8, "DD-RSH-CAM": 1.46}, {"member": "Er", "note": "It is (+1/−1) in HSE06 and DD-RSH-CAM. It rests on a trapped carrier's orbital in r²SCAN. Its 4f electrons are held in the core.", "r²SCAN": 0.74, "HSE06": 0.85, "DD-RSH-CAM": 1.52}, {"member": "Hf", "note": "None is counted, though there may be one, in each method."}, {"member": "Ta", "r²SCAN": 4.89, "HSE06": 5.0, "DD-RSH-CAM": 5.57}, {"member": "W", "r²SCAN": 4.66, "HSE06": 4.66, "DD-RSH-CAM": 5.13}, {"member": "Re", "r²SCAN": 4.17, "HSE06": 4.35, "DD-RSH-CAM": 5.06}, {"member": "Ir", "note": "It was also given starting structures that our other runs suggested, which other members may have lacked.", "r²SCAN": 2.65, "HSE06": 2.64, "DD-RSH-CAM": 3.15}, {"member": "Pt", "note": "It is (0/−2) in HSE06. It was also given starting structures that our other runs suggested, which other members may have lacked.", "r²SCAN": 2.85, "HSE06": 2.91, "DD-RSH-CAM": 3.42}, {"member": "Au", "note": "It was also given starting structures that our other runs suggested, which other members may have lacked.", "r²SCAN": 1.58, "HSE06": 1.46, "DD-RSH-CAM": 2.09}, {"member": "Pb", "note": "It is (0/−2) in each method.", "r²SCAN": 2.95, "HSE06": 2.94, "DD-RSH-CAM": 3.58}, {"member": "Bi", "note": "It is (+1/−1) in each method.", "r²SCAN": 1.96, "HSE06": 1.95, "DD-RSH-CAM": 2.59}], "agreement": {"margin": 0.05, "all methods": {"on_each_member's_sign": {"agree": 47, "disagree": 0}, "on_each_pair's_order": {"agree": 943, "disagree": 72, "too_close_to_tell": 64}}, "HSE06 against r²SCAN": {"on_each_member's_sign": {"agree": 46, "disagree": 0}, "on_each_pair's_order": {"agree": 935, "disagree": 40, "too_close_to_tell": 60}, "mean_difference": 0.0109, "mean_absolute_difference_as_percent_of_the_mean_size": 6.2, "mean_absolute_difference_in_changes_between_members_as_percent_of_their_mean_size": 12.5}, "DD-RSH-CAM against r²SCAN": {"on_each_member's_sign": {"agree": 44, "disagree": 0}, "on_each_pair's_order": {"agree": 850, "disagree": 47, "too_close_to_tell": 49}, "mean_difference": 0.632, "mean_absolute_difference_as_percent_of_the_mean_size": 29.2, "mean_absolute_difference_in_changes_between_members_as_percent_of_their_mean_size": 18.5}}}, {"quantity": "formation energy from the elements at 0 K, with the Fermi level in mid-gap, in eV", "methods_and_checks": ["The guest comes from its element at 0 K, and any atom that it replaces returns to its own, so no compound limits their chemical potentials. The Fermi level is in the middle of HSE06's gap, and each method has its own lowest charge there. The elements have r²SCAN's structures and magnetic orders in each method, but for weak moments and moves worth under 0.05 eV, and any change that r²SCAN found in a larger supercell is added in each. Unless it's noted otherwise, the r²SCAN and rev-vdW-DF2 values are VASP's, shifted by our DFT code's difference from it on single points in r²SCAN. The HSE06 value comes from the same code and supercells as its levels, with no dispersion forces. The rev-vdW-DF2 value comes from single points in VASP on r²SCAN's structures and spins, at each charge within 0.5 eV of the lowest in r²SCAN. HSE06's and rev-vdW-DF2's formation energies haven't been checked against measurements."], "members": [{"member": "Li", "note": "HSE06's value rests on elemental Zr, and a hybrid is poorly suited to a metal with partly filled d bands.", "r²SCAN": 6.85, "HSE06": 6.88, "rev-vdW-DF2": 6.13}, {"member": "Be", "note": "HSE06's value rests on elemental Zr, and a hybrid is poorly suited to a metal with partly filled d bands.", "r²SCAN": 5.72, "HSE06": 5.67, "rev-vdW-DF2": 5.17}, {"member": "B", "note": "HSE06's value rests on elemental Zr, and a hybrid is poorly suited to a metal with partly filled d bands.", "r²SCAN": 5.6, "HSE06": 5.42, "rev-vdW-DF2": 5.23}, {"member": "C", "note": "HSE06's value rests on elemental Zr, and a hybrid is poorly suited to a metal with partly filled d bands. The shift of VASP's values is 0.21 eV downwards.", "r²SCAN": 9.1, "HSE06": 8.7, "rev-vdW-DF2": 8.62}, {"member": "Na", "note": "HSE06's value rests on elemental Zr, and a hybrid is poorly suited to a metal with partly filled d bands.", "r²SCAN": 7.13, "HSE06": 7.27, "rev-vdW-DF2": 6.58}, {"member": "Mg", "note": "HSE06's value rests on elemental Zr, and a hybrid is poorly suited to a metal with partly filled d bands.", "r²SCAN": 4.25, "HSE06": 4.37, "rev-vdW-DF2": 3.75}, {"member": "Al", "note": "HSE06's value rests on elemental Zr, and a hybrid is poorly suited to a metal with partly filled d bands.", "r²SCAN": 3.47, "HSE06": 3.54, "rev-vdW-DF2": 3.11}, {"member": "Si", "note": "HSE06's value rests on elemental Zr, and a hybrid is poorly suited to a metal with partly filled d bands.", "r²SCAN": 4.61, "HSE06": 4.53, "rev-vdW-DF2": 4.34}, {"member": "P", "note": "HSE06's value rests on elemental Zr, and a hybrid is poorly suited to a metal with partly filled d bands.", "r²SCAN": 6.4, "HSE06": 5.99, "rev-vdW-DF2": 6.54}, {"member": "K", "note": "HSE06's value rests on elemental Zr, and a hybrid is poorly suited to a metal with partly filled d bands. It was also given starting structures that our other runs suggested, which other members may have lacked.", "r²SCAN": 8.36, "HSE06": 8.52, "rev-vdW-DF2": 7.59}, {"member": "Ca", "note": "HSE06's value rests on elemental Zr, and a hybrid is poorly suited to a metal with partly filled d bands.", "r²SCAN": 3.2, "HSE06": 3.33, "rev-vdW-DF2": 2.69}, {"member": "Sc", "note": "HSE06's value rests on elemental Sc and Zr, and a hybrid is poorly suited to a metal with partly filled d bands.", "r²SCAN": 0.8, "HSE06": 0.75, "rev-vdW-DF2": 0.59}, {"member": "Ti", "r²SCAN": 1.76, "rev-vdW-DF2": 1.64}, {"member": "V", "note": "The charge in mid-gap is 0 in r²SCAN, −1 in HSE06, 0 in rev-vdW-DF2. HSE06's value rests on elemental V and Zr, and a hybrid is poorly suited to a metal with partly filled d bands.", "r²SCAN": 4.16, "HSE06": 3.56, "rev-vdW-DF2": 4.24}, {"member": "Cr", "note": "HSE06's value rests on elemental Cr and Zr, and a hybrid is poorly suited to a magnetic metal.", "r²SCAN": 5.23, "HSE06": 5.05, "rev-vdW-DF2": 5.5}, {"member": "Mn", "r²SCAN": 5.89, "rev-vdW-DF2": 6.1}, {"member": "Fe", "note": "HSE06's value rests on elemental Fe and Zr, and a hybrid is poorly suited to a magnetic metal. At a charge of +5 the larger supercell gave no usable energy for its lowest state.", "r²SCAN": 7.0, "HSE06": 6.4, "rev-vdW-DF2": 7.21}, {"member": "Co", "note": "HSE06's value rests on elemental Co and Zr, and a hybrid is poorly suited to a magnetic metal. It was also given starting structures that our other runs suggested, which other members may have lacked.", "r²SCAN": 8.11, "HSE06": 7.02, "rev-vdW-DF2": 8.46}, {"member": "Ni", "note": "HSE06's value rests on elemental Ni and Zr, and a hybrid is poorly suited to a magnetic metal.", "r²SCAN": 8.3, "HSE06": 7.51, "rev-vdW-DF2": 8.57}, {"member": "Cu", "note": "HSE06's value rests on elemental Zr, and a hybrid is poorly suited to a metal with partly filled d bands.", "r²SCAN": 9.44, "HSE06": 9.19, "rev-vdW-DF2": 9.07}, {"member": "Zn", "note": "HSE06's value rests on elemental Zr, and a hybrid is poorly suited to a metal with partly filled d bands.", "r²SCAN": 7.31, "HSE06": 7.26, "rev-vdW-DF2": 6.88}, {"member": "Ga", "note": "HSE06's value rests on elemental Zr, and a hybrid is poorly suited to a metal with partly filled d bands.", "r²SCAN": 6.16, "HSE06": 6.17, "rev-vdW-DF2": 5.85}, {"member": "Ge", "note": "HSE06's value rests on elemental Zr, and a hybrid is poorly suited to a metal with partly filled d bands. It was also given starting structures that our other runs suggested, which other members may have lacked.", "r²SCAN": 6.95, "HSE06": 6.86, "rev-vdW-DF2": 6.64}, {"member": "As", "note": "HSE06's value rests on elemental Zr, and a hybrid is poorly suited to a metal with partly filled d bands. It was also given starting structures that our other runs suggested, which other members may have lacked.", "r²SCAN": 8.33, "HSE06": 8.19, "rev-vdW-DF2": 7.51}, {"member": "Sr", "note": "HSE06's value rests on elemental Zr, and a hybrid is poorly suited to a metal with partly filled d bands.", "r²SCAN": 4.15, "HSE06": 4.23, "rev-vdW-DF2": 3.63}, {"member": "Y", "note": "HSE06's value rests on elemental Y and Zr, and a hybrid is poorly suited to a metal with partly filled d bands.", "r²SCAN": 0.57, "HSE06": 0.54, "rev-vdW-DF2": 0.37}, {"member": "Nb", "note": "HSE06's value rests on elemental Nb and Zr, and a hybrid is poorly suited to a metal with partly filled d bands.", "r²SCAN": 2.12, "HSE06": 2.16, "rev-vdW-DF2": 2.11}, {"member": "Mo", "note": "The charge in mid-gap is 0 in r²SCAN, 0 in HSE06, +1 in rev-vdW-DF2. HSE06's value rests on elemental Mo and Zr, and a hybrid is poorly suited to a metal with partly filled d bands.", "r²SCAN": 5.67, "HSE06": 5.64, "rev-vdW-DF2": 5.59}, {"member": "Ru", "note": "The charge in mid-gap is 0 in r²SCAN, −1 in HSE06, 0 in rev-vdW-DF2. HSE06's value rests on elemental Ru and Zr, and a hybrid is poorly suited to a metal with partly filled d bands. It has no larger supercell.", "r²SCAN": 9.06, "HSE06": 8.76, "rev-vdW-DF2": 9.03}, {"member": "Rh", "note": "HSE06's value rests on elemental Rh and Zr, and a hybrid is poorly suited to a metal with partly filled d bands.", "r²SCAN": 9.32, "HSE06": 8.9, "rev-vdW-DF2": 9.04}, {"member": "Pd", "note": "The charge in mid-gap is −1 in r²SCAN, −2 in HSE06, −2 in rev-vdW-DF2. HSE06's value rests on elemental Pd and Zr, and a hybrid is poorly suited to a metal with partly filled d bands.", "r²SCAN": 10.34, "HSE06": 10.24, "rev-vdW-DF2": 9.78}, {"member": "Ag", "note": "The charge in mid-gap is −2 in r²SCAN, −3 in HSE06, −2 in rev-vdW-DF2. HSE06's value rests on elemental Zr, and a hybrid is poorly suited to a metal with partly filled d bands.", "r²SCAN": 10.67, "HSE06": 10.83, "rev-vdW-DF2": 10.09}, {"member": "Cd", "note": "HSE06's value rests on elemental Zr, and a hybrid is poorly suited to a metal with partly filled d bands.", "r²SCAN": 7.7, "HSE06": 7.83, "rev-vdW-DF2": 7.37}, {"member": "In", "note": "HSE06's value rests on elemental Zr, and a hybrid is poorly suited to a metal with partly filled d bands.", "r²SCAN": 6.09, "HSE06": 6.33, "rev-vdW-DF2": 6.0}, {"member": "Sn", "note": "HSE06's value rests on elemental Zr, and a hybrid is poorly suited to a metal with partly filled d bands.", "r²SCAN": 6.11, "HSE06": 6.24, "rev-vdW-DF2": 5.92}, {"member": "Sb", "note": "HSE06's value rests on elemental Zr, and a hybrid is poorly suited to a metal with partly filled d bands.", "r²SCAN": 7.3, "HSE06": 7.25, "rev-vdW-DF2": 7.25}, {"member": "Ba", "note": "HSE06's value rests on elemental Zr, and a hybrid is poorly suited to a metal with partly filled d bands.", "r²SCAN": 5.83, "HSE06": 5.83, "rev-vdW-DF2": 5.15}, {"member": "La", "note": "HSE06's value rests on elemental La and Zr, and a hybrid is poorly suited to a metal with partly filled d bands.", "r²SCAN": 1.74, "HSE06": 1.65, "rev-vdW-DF2": 1.5}, {"member": "Ce", "note": "HSE06's value rests on elemental Ce and Zr, and a hybrid is poorly suited to a metal with partly filled d bands.", "r²SCAN": 0.67, "HSE06": 0.14, "rev-vdW-DF2": 0.67}, {"member": "Gd", "note": "HSE06's value rests on elemental Zr, and a hybrid is poorly suited to a metal with partly filled d bands. The shift of VASP's values is 0.27 eV upwards. The 4f electrons of Gd are held in the core, in the metal too, which may move all these values alike by some tenths of an eV. Its 4f electrons are held in the core.", "r²SCAN": 0.98, "HSE06": 1.0, "rev-vdW-DF2": 0.85}, {"member": "Er", "note": "HSE06's value rests on elemental Zr, and a hybrid is poorly suited to a metal with partly filled d bands. The shift of VASP's values is 0.33 eV upwards. The 4f electrons of Er are held in the core, in the metal too, which may move all these values alike by some tenths of an eV. Its 4f electrons are held in the core.", "r²SCAN": 0.67, "HSE06": 0.75, "rev-vdW-DF2": 0.56}, {"member": "Hf", "note": "HSE06's value rests on elemental Hf and Zr, and a hybrid is poorly suited to a metal with partly filled d bands. The shift of VASP's values is 0.21 eV upwards.", "r²SCAN": -0.15, "HSE06": -0.1, "rev-vdW-DF2": -0.1}, {"member": "Ta", "note": "HSE06's value rests on elemental Ta and Zr, and a hybrid is poorly suited to a metal with partly filled d bands.", "r²SCAN": 1.41, "HSE06": 1.43, "rev-vdW-DF2": 1.44}, {"member": "W", "note": "HSE06's value rests on elemental W and Zr, and a hybrid is poorly suited to a metal with partly filled d bands. The shift of VASP's values is 0.40 eV downwards.", "r²SCAN": 4.85, "HSE06": 5.08, "rev-vdW-DF2": 4.69}, {"member": "Re", "note": "HSE06's value rests on elemental Re and Zr, and a hybrid is poorly suited to a metal with partly filled d bands. The shift of VASP's values is 0.35 eV downwards.", "r²SCAN": 7.38, "HSE06": 7.42, "rev-vdW-DF2": 7.35}, {"member": "Ir", "note": "HSE06's value rests on elemental Ir and Zr, and a hybrid is poorly suited to a metal with partly filled d bands. It was also given starting structures that our other runs suggested, which other members may have lacked.", "r²SCAN": 10.11, "HSE06": 9.8, "rev-vdW-DF2": 9.74}, {"member": "Pt", "note": "HSE06's value rests on elemental Pt and Zr, and a hybrid is poorly suited to a metal with partly filled d bands. It was also given starting structures that our other runs suggested, which other members may have lacked.", "r²SCAN": 10.5, "HSE06": 10.39, "rev-vdW-DF2": 10.12}, {"member": "Au", "note": "HSE06's value rests on elemental Zr, and a hybrid is poorly suited to a metal with partly filled d bands. It was also given starting structures that our other runs suggested, which other members may have lacked.", "r²SCAN": 11.38, "HSE06": 11.68, "rev-vdW-DF2": 10.73}, {"member": "Pb", "r²SCAN": 8.65, "rev-vdW-DF2": 8.36}, {"member": "Bi", "note": "HSE06's value rests on elemental Zr, and a hybrid is poorly suited to a metal with partly filled d bands.", "r²SCAN": 7.99, "HSE06": 8.03, "rev-vdW-DF2": 7.35}], "agreement": {"margin": 0.1, "all methods": {"on_each_member's_sign": {"agree": 49, "disagree": 0, "too_close_to_tell": 1}, "on_each_pair's_order": {"agree": 1148, "disagree": 31, "too_close_to_tell": 46}}, "rev-vdW-DF2 against r²SCAN": {"on_each_member's_sign": {"agree": 49, "disagree": 0, "too_close_to_tell": 1}, "on_each_pair's_order": {"agree": 1166, "disagree": 12, "too_close_to_tell": 47}, "mean_difference": -0.253, "mean_absolute_difference_as_percent_of_the_mean_size": 5.4, "mean_absolute_difference_in_changes_between_members_as_percent_of_their_mean_size": 9.5}, "HSE06 against r²SCAN": {"on_each_member's_sign": {"agree": 46, "disagree": 0, "too_close_to_tell": 1}, "on_each_pair's_order": {"agree": 1042, "disagree": 12, "too_close_to_tell": 27}, "mean_difference": -0.1, "mean_absolute_difference_as_percent_of_the_mean_size": 3.3, "mean_absolute_difference_in_changes_between_members_as_percent_of_their_mean_size": 8.2}}}, {"quantity": "its charge with the Fermi level in mid-gap", "methods_and_checks": ["Each member is one guest atom in a supercell at one k-point, corrected for the cell's size, and usually by a larger cell in r²SCAN, which in narrow gaps has four. With VASP its structures were searched for in PBEsol and relaxed in r²SCAN, with rVV10 where that is named. The hybrids HSE06 and DD-RSH-CAM, in our DFT code, start mainly from those and from each other's, and r²SCAN's levels are set against HSE06's band edges, so the three aren't independent. Spin–orbit coupling is left out. Where an element has several sites, members may be on different ones. A value that isn't settled is left out, and the members' own records have further doubts. On 104 measured levels r²SCAN was 14% of the gap off on average, which passed our mark. It missed on 3d metals on a site and in Ge. On 105 measured levels HSE06 was 13% of the gap off on average, which passed our mark. It missed on 3d metals on a site, on interstitials and in Ge. On 98 measured levels DD-RSH-CAM was 16% of the gap off on average, which passed our mark. It missed on 3d metals on a site, on interstitials, in Ge, on single acceptors, on interstitial hydrogen and on 3d metals. The tests of the method as it's run here weren't blind: the calculation, and our rules for which values count, were refined after results on those cases had been seen, though nothing was fitted to them. In earlier blind tests against measurement, all three passed our mark on hydrogen and missed it on single donors, and r²SCAN passed it on 3d metals and missed it on single acceptors. In the tallies, a charge of 0 or two equal charges count as too close to tell."], "members": [{"member": "Li", "r²SCAN": -3.0, "HSE06": -3.0, "DD-RSH-CAM": -3.0}, {"member": "Be", "r²SCAN": -2.0, "HSE06": -2.0, "DD-RSH-CAM": -2.0}, {"member": "B", "r²SCAN": -1.0, "HSE06": -1.0, "DD-RSH-CAM": -1.0}, {"member": "C", "r²SCAN": 0.0, "HSE06": 0.0, "DD-RSH-CAM": 0.0}, {"member": "Na", "r²SCAN": -3.0, "HSE06": -3.0, "DD-RSH-CAM": -3.0}, {"member": "Mg", "r²SCAN": -2.0, "HSE06": -2.0, "DD-RSH-CAM": -2.0}, {"member": "Al", "r²SCAN": -1.0, "HSE06": -1.0, "DD-RSH-CAM": -1.0}, {"member": "Si", "r²SCAN": 0.0, "HSE06": 0.0, "DD-RSH-CAM": 0.0}, {"member": "P", "r²SCAN": 1.0, "HSE06": 1.0, "DD-RSH-CAM": 1.0}, {"member": "K", "note": "It was also given starting structures that our other runs suggested, which other members may have lacked.", "r²SCAN": -3.0, "HSE06": -3.0, "DD-RSH-CAM": -3.0}, {"member": "Ca", "r²SCAN": -2.0, "HSE06": -2.0, "DD-RSH-CAM": -2.0}, {"member": "Sc", "r²SCAN": -1.0, "HSE06": -1.0, "DD-RSH-CAM": -1.0}, {"member": "Ti", "r²SCAN": 0.0}, {"member": "V", "r²SCAN": 0.0, "HSE06": -1.0, "DD-RSH-CAM": -1.0}, {"member": "Cr", "r²SCAN": -1.0, "HSE06": -1.0, "DD-RSH-CAM": -1.0}, {"member": "Mn", "r²SCAN": -1.0}, {"member": "Fe", "note": "At a charge of +5 the larger supercell gave no usable energy for its lowest state.", "r²SCAN": -1.0, "HSE06": -1.0}, {"member": "Co", "note": "It was also given starting structures that our other runs suggested, which other members may have lacked.", "r²SCAN": -2.0, "HSE06": -2.0, "DD-RSH-CAM": -2.0}, {"member": "Ni", "r²SCAN": -2.0, "HSE06": -2.0}, {"member": "Cu", "r²SCAN": -2.0, "HSE06": -2.0, "DD-RSH-CAM": -2.0}, {"member": "Zn", "r²SCAN": -2.0, "HSE06": -2.0, "DD-RSH-CAM": -2.0}, {"member": "Ga", "r²SCAN": -1.0, "HSE06": -1.0, "DD-RSH-CAM": -1.0}, {"member": "Ge", "note": "It was also given starting structures that our other runs suggested, which other members may have lacked.", "r²SCAN": 0.0, "HSE06": 0.0, "DD-RSH-CAM": 0.0}, {"member": "As", "note": "It was also given starting structures that our other runs suggested, which other members may have lacked.", "r²SCAN": -1.0, "HSE06": -1.0, "DD-RSH-CAM": -1.0}, {"member": "Sr", "r²SCAN": -2.0, "HSE06": -2.0, "DD-RSH-CAM": -2.0}, {"member": "Y", "r²SCAN": -1.0, "HSE06": -1.0, "DD-RSH-CAM": -1.0}, {"member": "Nb", "r²SCAN": 1.0, "HSE06": 1.0, "DD-RSH-CAM": 1.0}, {"member": "Mo", "r²SCAN": 0.0, "HSE06": 0.0, "DD-RSH-CAM": 0.0}, {"member": "Ru", "note": "It has no larger supercell.", "r²SCAN": 0.0, "HSE06": -1.0, "DD-RSH-CAM": -1.0}, {"member": "Rh", "r²SCAN": -1.0, "HSE06": -1.0, "DD-RSH-CAM": -1.0}, {"member": "Pd", "r²SCAN": -1.0, "HSE06": -2.0, "DD-RSH-CAM": -2.0}, {"member": "Ag", "r²SCAN": -2.0, "HSE06": -3.0, "DD-RSH-CAM": -3.0}, {"member": "Cd", "r²SCAN": -2.0, "HSE06": -2.0, "DD-RSH-CAM": -2.0}, {"member": "In", "r²SCAN": -1.0, "HSE06": -1.0, "DD-RSH-CAM": -1.0}, {"member": "Sn", "r²SCAN": 0.0, "HSE06": 0.0, "DD-RSH-CAM": 0.0}, {"member": "Sb", "r²SCAN": 1.0, "HSE06": 1.0, "DD-RSH-CAM": 1.0}, {"member": "Ba", "r²SCAN": -2.0, "HSE06": -2.0, "DD-RSH-CAM": -2.0}, {"member": "La", "r²SCAN": -1.0, "HSE06": -1.0, "DD-RSH-CAM": -1.0}, {"member": "Ce", "r²SCAN": 0.0, "HSE06": 0.0, "DD-RSH-CAM": 0.0}, {"member": "Gd", "note": "Its 4f electrons are held in the core.", "r²SCAN": -1.0, "HSE06": -1.0, "DD-RSH-CAM": -1.0}, {"member": "Er", "note": "Its 4f electrons are held in the core.", "r²SCAN": -1.0, "HSE06": -1.0, "DD-RSH-CAM": -1.0}, {"member": "Hf", "r²SCAN": 0.0, "HSE06": 0.0, "DD-RSH-CAM": 0.0}, {"member": "Ta", "r²SCAN": 1.0, "HSE06": 1.0, "DD-RSH-CAM": 1.0}, {"member": "W", "r²SCAN": 2.0, "HSE06": 2.0, "DD-RSH-CAM": 2.0}, {"member": "Re", "r²SCAN": 1.0, "HSE06": 1.0, "DD-RSH-CAM": 1.0}, {"member": "Ir", "note": "It was also given starting structures that our other runs suggested, which other members may have lacked.", "r²SCAN": -1.0, "HSE06": -1.0, "DD-RSH-CAM": -1.0}, {"member": "Pt", "note": "It was also given starting structures that our other runs suggested, which other members may have lacked.", "r²SCAN": 0.0, "HSE06": 0.0, "DD-RSH-CAM": 0.0}, {"member": "Au", "note": "It was also given starting structures that our other runs suggested, which other members may have lacked.", "r²SCAN": -1.0, "HSE06": -1.0, "DD-RSH-CAM": -2.0}, {"member": "Pb", "r²SCAN": 0.0}, {"member": "Bi", "r²SCAN": -1.0, "HSE06": -1.0, "DD-RSH-CAM": -1.0}], "agreement": {"all methods": {"on_each_member's_sign": {"agree": 37, "disagree": 0, "too_close_to_tell": 10}, "on_each_pair's_order": {"agree": 778, "disagree": 0, "too_close_to_tell": 303}}, "HSE06 against r²SCAN": {"on_each_member's_sign": {"agree": 37, "disagree": 0, "too_close_to_tell": 10}, "on_each_pair's_order": {"agree": 787, "disagree": 0, "too_close_to_tell": 294}, "mean_difference": -0.0851, "mean_absolute_difference_as_percent_of_the_mean_size": 7.3, "mean_absolute_difference_in_changes_between_members_as_percent_of_their_mean_size": 12.4}, "DD-RSH-CAM against r²SCAN": {"on_each_member's_sign": {"agree": 35, "disagree": 0, "too_close_to_tell": 10}, "on_each_pair's_order": {"agree": 718, "disagree": 0, "too_close_to_tell": 272}, "mean_difference": -0.111, "mean_absolute_difference_as_percent_of_the_mean_size": 9.6, "mean_absolute_difference_in_changes_between_members_as_percent_of_their_mean_size": 15.6}}}, {"quantity": "the distance from the guest to its nearest atom at that charge, in Å", "methods_and_checks": ["It is VASP's, in the first supercell, after a search in PBEsol, and wasn't checked against measurement. Each functional relaxes from the last one's structure, and stops once it's predicted to gain under 8 meV more (16 in r²SCAN, after its first step), so distances may be a few hundredths of an Å off its own minimum, or still the last one's."], "members": [{"member": "Li", "r²SCAN": 2.01}, {"member": "Be", "r²SCAN": 1.55}, {"member": "B", "r²SCAN": 1.37}, {"member": "C", "r²SCAN": 1.28}, {"member": "Na", "r²SCAN": 2.19}, {"member": "Mg", "r²SCAN": 2.06}, {"member": "Al", "r²SCAN": 1.92}, {"member": "Si", "r²SCAN": 1.74}, {"member": "P", "r²SCAN": 1.54}, {"member": "K", "note": "It was also given starting structures that our other runs suggested, which other members may have lacked.", "r²SCAN": 2.29}, {"member": "Ca", "r²SCAN": 2.19}, {"member": "Sc", "r²SCAN": 2.06}, {"member": "Ti", "r²SCAN": 1.86}, {"member": "V", "r²SCAN": 1.76}, {"member": "Cr", "r²SCAN": 1.95}, {"member": "Mn", "r²SCAN": 1.91}, {"member": "Fe", "note": "At a charge of +5 the larger supercell gave no usable energy for its lowest state.", "r²SCAN": 1.93}, {"member": "Co", "note": "It was also given starting structures that our other runs suggested, which other members may have lacked.", "r²SCAN": 2.06}, {"member": "Ni", "r²SCAN": 1.99}, {"member": "Cu", "r²SCAN": 1.96}, {"member": "Zn", "r²SCAN": 2.0}, {"member": "Ga", "r²SCAN": 1.95}, {"member": "Ge", "note": "It was also given starting structures that our other runs suggested, which other members may have lacked.", "r²SCAN": 1.87}, {"member": "As", "note": "It was also given starting structures that our other runs suggested, which other members may have lacked.", "r²SCAN": 1.84}, {"member": "Sr", "r²SCAN": 2.25}, {"member": "Y", "r²SCAN": 2.16}, {"member": "Nb", "r²SCAN": 1.91}, {"member": "Mo", "r²SCAN": 2.02}, {"member": "Ru", "note": "It has no larger supercell.", "r²SCAN": 1.92}, {"member": "Rh", "r²SCAN": 2.02}, {"member": "Pd", "r²SCAN": 2.02}, {"member": "Ag", "r²SCAN": 2.09}, {"member": "Cd", "r²SCAN": 2.15}, {"member": "In", "r²SCAN": 2.08}, {"member": "Sn", "r²SCAN": 2.03}, {"member": "Sb", "r²SCAN": 1.96}, {"member": "Ba", "r²SCAN": 2.32}, {"member": "La", "r²SCAN": 2.22}, {"member": "Ce", "r²SCAN": 2.13}, {"member": "Gd", "note": "Its 4f electrons are held in the core.", "r²SCAN": 2.17}, {"member": "Er", "note": "Its 4f electrons are held in the core.", "r²SCAN": 2.15}, {"member": "Hf", "r²SCAN": 2.03}, {"member": "Ta", "r²SCAN": 1.93}, {"member": "W", "r²SCAN": 1.83}, {"member": "Re", "r²SCAN": 1.95}, {"member": "Ir", "note": "It was also given starting structures that our other runs suggested, which other members may have lacked.", "r²SCAN": 2.05}, {"member": "Pt", "note": "It was also given starting structures that our other runs suggested, which other members may have lacked.", "r²SCAN": 2.01}, {"member": "Au", "note": "It was also given starting structures that our other runs suggested, which other members may have lacked.", "r²SCAN": 1.99}, {"member": "Pb", "r²SCAN": 2.08}, {"member": "Bi", "r²SCAN": 2.2}]}]}